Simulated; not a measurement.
{"formula": "MgRh2Cu", "space_group": "P4/mmm", "property": "orbital make-up of the electronic states", "method": {"name": "r²SCAN, with Löwdin's projections of the states", "program": "our DFT code", "known_error": "In our tests on 61 crystals, our DFT code and VASP agreed within 0.05 eV on a centre and 1 point on a share nine times in ten, but another choice of orbitals often changes a share by 10 to 60% of itself, and typically moves a centre by 0.1 eV, or by 0.3 for an early metal's d and 0.7 for a metal's p."}, "notes": ["Our DFT code projects the states on free atoms' orbitals, made orthogonal by Löwdin's method, and our own script averages over energy, so counts and shares are approximate.", "A shell's centre is the mean energy of the middle 80% of its filled states, over all its element's atoms, and its marks are the means around their 10% and 90% points. Its count includes its share of the bonds, so a formally empty shell has one too.", "Energies are from the Fermi level, and states are counted down to −12 eV. A shell may have gaps between its marks, so its centre is a mean and needn't be a level. Weight in a distant band can pull a mark far out, and the centre too.", "Densities of states are of both spins, and are converged to about 5%, except beside narrow peaks and in dips. Those at the Fermi level are averaged over about 0.1 eV, so beside a steep edge they take in its tail.", "The rest of the states lies in shells that aren't named, such as most elements' outer s, or in no orbital, as between the atoms. Most metals' empty p shells aren't projected on, so their neighbours' counts and shares take in part of that weight."], "caution": "The crystal's structure or ground state is in some doubt; see the notes after the results.", "structure": {"cell": {"a": 4.211, "c": 3.062}, "sites": [["Mg", "1a", 0, 0, 0], ["Rh", "2e", 0, 0.5, 0.5], ["Cu", "1c", 0.5, 0.5, 0]], "relaxed_in": "r²SCAN", "starting_structure": "a calculated one from the Alexandria database"}, "values": {"filled_shells": {"Rh 4d": {"electrons_per_atom": 8.6, "centre_eV": -2.15, "lower_mark_eV": -4.2, "upper_mark_eV": -0.6}, "Cu 3d": {"electrons_per_atom": 9.6, "centre_eV": -2.72, "lower_mark_eV": -4.0, "upper_mark_eV": -1.2}}, "states_at_the_fermi_level_per_eV_per_atom": 0.71, "mean_states_per_eV_per_atom_in_ranges_from_the_fermi_level": {"−1.5 to 0 eV": 1.5, "−0.3 to 0 eV": 0.91, "0 to 0.3 eV": 0.77, "0 to 1.5 eV": 0.39}, "shares_at_the_fermi_level_percent": {"Rh 4d": 72, "Cu 3d": 12, "the rest": 16}, "states_at_the_fermi_level_per_eV_per_atom_of_its_element": {"Rh 4d": 1.02, "Cu 3d": 0.35}}, "ground_state": {"method": "r²SCAN", "program": "our DFT code", "energy_above_hull_meV_per_atom": 80, "magnetic_order": "ferromagnetic"}, "notes_on_the_results": {"notes": ["Within 1.5 eV of the Fermi level the density of states, per eV and atom and averaged over about 0.1 eV, is highest (2.59) at the lower end of that range. Within 1.5 eV of the Fermi level it is lowest (0.14) at +1.30 eV.", "The remaining notes are on the crystal's structure and ground state.", "DFT often gives a metal weak moments that the real one lacks, so this one's may not be real.", "The ground state leaves out spin–orbit coupling, which is strong on Rh, and can change or remove the moments, and with them the order and any gap."]}, "run_times": {"this_property": ["Our DFT code, r²SCAN single point with density of states (4 atoms, 972 k-points, 5,376-point k-mesh for the density of states, spin-polarised): 96 s on 4 vCPUs (Intel Xeon)."]}}